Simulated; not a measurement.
{"formula": "HfAgSi", "space_group": "P-6m2", "property": "optical response and colour of a metal", "method": {"name": "r²SCAN", "program": "dft", "known_error": "In our tests on 21 metals, its reflectance near 633 nm missed the measured one by 4 percentage points in the median, but by 19 to 28 in copper, TiN and AuAl₂, and in an earlier test by 38 in VN."}, "notes": ["The spectrum is that of independent particles, without local fields or spin–orbit coupling. The free electrons' damping isn't calculated, but taken as 0.1 eV. The transitions between bands are smeared by 0.1 eV, and their lifetimes, which would smooth peaks and dips, are left out.", "A reflectance is a flat surface's at normal incidence, and the colour is that of its mirror reflection in daylight. They and ε are means over polarisations. The film is free-standing and has that mean ε, and the sunlight is AM1.5G. The sphere is far smaller than the wavelength, and a value for a range is a mean over photon energy.", "r²SCAN puts the filled d bands of Ag too high, so any transitions from them begin too low, in a true metal by some tenths of an eV.", "The lowest plasmon is taken as the first energy at which ε₁ rises through zero with an ε₂ under 2, or under 5 if that zero is sharp. The strongest peak of energy loss can lie far higher. Over 8 eV ε₁ often grazes zero, so the plasmon can be many eV wide, and another zero could have counted. Its energy hasn't been tested against measurement."], "caution": "The crystal's structure or ground state is in some doubt; see the notes after the results.", "structure": {"cell": {"a": 4.332, "c": 3.144}, "sites": [["Hf", "1a", 0, 0, 0], ["Ag", "1d", "1/3", "2/3", 0.5], ["Si", "1f", "2/3", "1/3", 0.5]], "relaxed_in": "r²SCAN", "starting_structure": "a guess, made by putting other elements into a known structure and scaling its cell"}, "values": {"unscreened_plasma_energy_of_free_electrons_eV": 2.94, "least_unscreened_plasma_energy_over_polarisations_eV": 2.59, "polarisation_of_plasmon_and_onset": "along c", "lowest_plasmon_eV": 15.29, "interband_onset_eV": null, "reflectance_percent": {"450 nm": 49, "550 nm": 50, "633 nm": 53, "650 nm": 53}, "permittivity_at_633_nm": {"ε1": 3.7, "ε2": 22}, "interband_ε2": {"0.5 eV": 22, "0.75 eV": 24, "1 eV": 29, "1.25 eV": 38, "1.5 eV": 36, "2 eV": 22, "3 eV": 19, "5 eV": 10}, "colour_CIELAB": {"L*": 76, "a*": 1, "b*": 1, "C*": 2}, "sunlight_absorbed_by_an_opaque_piece_percent": 46, "daylight_through_a_10_nm_film_percent": 22, "width_of_hyperbolic_range_eV": 0.0, "absorption_of_a_small_sphere_in_water_um2_per_um3": {"400 to 700 nm": 12, "700 to 1350 nm": 3.6}, "mean_interband_ε2_from_800_to_2500_nm": 30}, "ground_state": {"method": "r²SCAN", "program": "dft", "energy_above_hull_meV_per_atom": 350, "magnetic_order": "none"}, "notes_on_the_results": {"notes": ["The free electrons' plasma energy is 2.94 eV (2.6 across c and 3.5 along c). The plasmon is given for light polarised along c, where the crystal conducts best. That polarisation's ε₁ first rises through zero at 0.52 eV, but with an ε₂ of 32 that is too damped to count as a plasmon. The lowest zero that is sharp, or has little loss, is the plasmon at 15.29 eV.", "Up to 8 eV, the mean ε₂ of the transitions between bands has a local peak of 39 at 1.4 eV. For light polarised along c, the ε₂ of the transitions between bands is already over 1 at 0.3 eV, the lowest energy that is looked at, so no onset is given. A clear window, in which it stays under 1 just above the plasmon, is looked for only where the plasmon lies under 5 eV.", "At 633 nm, by axis, ε is 6.7 + 21i across c and −2.2 + 24i along c. Depending on the polarisation, it reflects 50% across c and 58% along c, a contrast of 8 points.", "The absorption of a small sphere of it in water has no strong, clear peak between 0.5 and 5 eV, but rises to 52 μm² per μm³ by 5 eV. The sphere's plasmon needs ε₁ near −3.5 and a small ε₂.", "From 2.99 eV to 4.18 eV, ε₁ is negative for one polarisation and positive for another, and that is the widest of several such stretches. But to count as hyperbolic it has to be larger in size than ε₂ in both, and no such range is 0.05 eV wide. Within that stretch it comes nearest at 3.44 eV, where ε is 2.0 + 15i across c and −2.6 + 19i along c.", "The remaining notes are on the crystal's structure and ground state.", "The crystal's relaxation moved far from the starting structure."]}, "run_times": {"this_property": ["r²SCAN single point with independent-particle optics (3 atoms, 1,400 k-points, 47 bands, k·p interpolation between the k-points): 30 s on 4 vCPUs (AMD EPYC)."]}}